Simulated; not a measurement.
{"formula": "Sc4AuC3", "space_group": "P6_3/mmc", "property": "plasma frequency and Fermi velocity", "method": {"name": "r²SCAN", "program": "The DFT code and BoltzTraP2 26.3.1", "known_error": "In our tests on 28 metals, its plasma frequencies missed the measured ones by 13% in the median and were mostly too high, most of all in the magnets Fe and FeSn, at 1.7 and 2.6 times the measured."}, "notes": ["BoltzTraP2 interpolated the bands from 1355 irreducible k-points. The sums over the Fermi surface are at 300 K, without spin–orbit coupling. The plasma frequency is Drude's, unscreened. All electrons are taken to have one mean free path λ, which isn't calculated. Correlations that make electrons heavier are left out."], "structure": {"cell": {"a": 3.342, "c": 24.596}, "sites": [["Sc", "4e", 0, 0, 0.158], ["Sc", "4f", "1/3", "2/3", 0.0554], ["Au", "2c", "1/3", "2/3", 0.25], ["C", "2a", 0, 0, 0], ["C", "4f", "1/3", "2/3", 0.615]], "relaxed_in": "r²SCAN", "starting_structure": "a calculated one from the Open Quantum Materials Database"}, "values": {"plasma_frequency_eV": 2.66, "rms_fermi_velocity_1e5_m_per_s": 3.7, "resistivity_times_mean_free_path_1e-16_ohm_m2": 26.6, "lowest_plasma_frequency_eV": 1.31, "highest_plasma_frequency_eV": 3.12, "resistivity_times_mean_free_path_along_best_axis_1e-16_ohm_m2": 19.3, "resistivity_times_mean_free_path_along_worst_axis_1e-16_ohm_m2": 109}, "ground_state": {"method": "r²SCAN", "program": "dft", "energy_above_hull_meV_per_atom": 99, "magnetic_order": "none"}, "notes_on_the_results": {"notes": ["The plasma frequency is 3.12 eV in the ab plane and 1.31 along c, with a root mean square of 2.66. On their own k-mesh, these sums have 0.29 states per eV and atom at the Fermi level.", "The resistivity times λ is 19.3 × 10⁻¹⁶ Ω m² in the ab plane and 109 along c, with a harmonic mean of 26.6."]}, "run_times": {"this_property": ["r²SCAN single point with band energies, 10 runs (16 atoms, 288 k-points): from 9 s (bands at 88 k-points) to 43 s (bands at 225 k-points) on 16 vCPUs, summing to 4.1 min.", "BoltzTraP2, band interpolation and Boltzmann transport, 5 runs (16 atoms, 8 bands): from 4 s (48 irreducible k-points) to 32 s (1,355 irreducible k-points) on 4 vCPUs (AMD EPYC), summing to 65 s.", "Together these used 70 vCPU-minutes."]}}